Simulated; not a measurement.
{"formula": "Y3IrPt2Sn3", "space_group": "P-62m", "property": "Mössbauer parameters", "of": {"nucleus": "193Ir"}, "method": {"name": "r²SCAN", "program": "dft", "known_error": "These runs use's own PAW data, which differ from the ground state's."}, "notes": ["Spin–orbit coupling is left out, which can move the gradients at and beside Ir, Pt and Sn. In our tests it moved some heavy elements' by next to nothing, and Bi's in Bi₂Se₃ by over half."], "structure": {"cell": {"a": 7.458, "c": 4.01}, "sites": [["Y", "3f", 0.4048, 0, 0], ["Ir", "1a", 0, 0, 0], ["Pt", "2d", "1/3", "2/3", 0.5], ["Sn", "3g", 0.7453, 0, 0.5]], "relaxed_in": "r²SCAN", "starting_structure": "a calculated one from the Open Quantum Materials Database"}, "values": {"sites": {"Ir": {"isomer_shift_mm_per_s": 0.15, "quadrupole_splitting_mm_per_s": 0.54, "Vzz_1e21_V_per_m2": 3.49, "asymmetry": 0, "Vzz_axis": "along c"}}}, "ground_state": {"method": "r²SCAN", "program": "dft", "energy_above_hull_meV_per_atom": 0, "magnetic_order": "none"}, "notes_on_the_results": {"notes": ["The parameters are for atoms at rest. Velocities are for the γ ray of 73 keV. The splitting has the sign of eQVzz, for the ground level's tabulated quadrupole moment Q of +751 mb (Stone, IAEA, INDC(NDS)-0833, 2021).", "By Löwdin's projections in the DFT code, Ir's d orbitals hold 8.15 electrons, and dxy + dx²−y² − (dxz + dyz)/2 − dz² is +0.12, with z along the axis of Vzz. These counts move charge from anions to cations, so they compare only between sites with like neighbours, and to about 0.03 electron. A positive imbalance makes Vzz more positive, but uneven p orbitals, which aren't counted, often outweigh it.", "The isomer shift is against Ir metal, from the density at the nucleus by a straight line that is fitted to the measured shifts of 7 sites. So few sites make the known error itself unsure, and five of them are complex ions, which we calculated in salts of our own choice."]}, "run_times": {"this_property": ["r²SCAN single point with electric field gradients (9 atoms, 2,420 k-points): 95 s on 4 vCPUs (Intel Xeon).", "r²SCAN single point with electric field gradients on a coarser k-mesh as a check (9 atoms, 1,296 k-points): 69 s on 4 vCPUs (Intel Xeon).", "r²SCAN single point (9 atoms, 637 k-points): 42 s on 4 vCPUs (AMD EPYC).", "Together these used 14 vCPU-minutes."]}}